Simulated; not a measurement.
{"formula": "Ce3Rh4Si4", "space_group": "Immm", "property": "a calculation that gave no result", "of": {"calculation": "a slab", "settings": {"faces": 3, "most_electrons": 2100, "hybrid_electrons": 1200, "states": true, "thickness": 12, "hybrid": false}, "face": "(0 1 0)"}, "method": {"name": "a slab, for the crystal as relaxed in r²SCAN", "program": "dft"}, "notes": ["The remaining notes are on the crystal's structure and ground state.", "r²SCAN leaves the 4f electron of trivalent Ce at the Fermi level, which can make an insulator a metal. A partly filled 4f shell has several states in r²SCAN, and a calculation can end in one that is up to 0.1 eV per atom above the lowest.", "r²SCAN can give a metal moments that are too large, or that the real one lacks, and can choose the wrong order."], "caution": "Some of these results are doubtful; see the notes after them.", "structure": {"cell": {"a": 4.046, "b": 4.165, "c": 24.442}, "sites": [["Ce", "2a", 0, 0, 0], ["Ce", "4j", 0.5, 0, 0.3557], ["Rh", "4i", 0, 0, 0.2499], ["Rh", "4j", 0.5, 0, 0.0995], ["Si", "4i", 0, 0, 0.4516], ["Si", "4j", 0.5, 0, 0.1986]], "relaxed_in": "r²SCAN", "starting_structure": "a calculated one from the Materials Project"}, "ground_state": {"method": "r²SCAN", "program": "dft", "energy_above_hull_meV_per_atom": 3, "magnetic_order": "ferromagnetic", "kind_of_order_is_decided_in_this_method": false}, "notes_on_the_results": {"notes": ["Those differ slightly, which adds to the error of any difference between the runs, and can by itself fail a check.", "The slab of (0 1 0) gave no values. A run needed more time or memory than it was given.", "The remaining notes are on the crystal's structure and ground state.", "The magnetic order is undecided, since the lowest states are too close to rank with confidence."]}, "run_times": {"this_calculation": ["The learned potential PET-OMat, first guess at the structure, which DFT may not use (11 atoms): 8 s on 4 vCPUs (AMD EPYC).", "The learned potential PET-OMat, screening and relaxations of candidate slabs, 3 runs (at most 96 atoms): from 26 s (1 face) to 4.2 min (15 faces) on 16 vCPUs, summing to 5.1 min.", "r²SCAN relaxation in a fixed cell (44 atoms, 18 k-points, spin-polarised, cell with vacuum, 7 steps): 3.2 min on 16 vCPUs (AMD EPYC).", "r²SCAN single point, 3 runs (spin-polarised): from 3.2 min (44 atoms, 39 k-points, cell with vacuum) to 9.4 min (11 atoms, 1,287 k-points) on 16 vCPUs (AMD EPYC), summing to 21 min.", "r²SCAN relaxation in a fixed cell, stopped by an error (55 atoms, 18 k-points, spin-polarised, cell with vacuum): 33 min on 16 vCPUs (AMD EPYC).", "r²SCAN relaxation in a fixed cell, out of memory, 2 runs (18 k-points, spin-polarised, cell with vacuum): 3 s (55 atoms) and 5 s (66 atoms) on 32 vCPUs.", "r²SCAN relaxation in a fixed cell, with its SCF unconverged, 2 runs (18 k-points, spin-polarised, cell with vacuum): 43 min (66 atoms) and 51 min (55 atoms) on 16 vCPUs (AMD EPYC).", "r²SCAN relaxation in a fixed cell (66 atoms, 18 k-points, spin-polarised, cell with vacuum, 6 steps): 2.1 h on 16 vCPUs (AMD EPYC).", "r²SCAN single point, with its SCF unconverged (66 atoms, 39 k-points, spin-polarised, cell with vacuum): 38 min on 32 vCPUs (AMD EPYC).", "r²SCAN single point (66 atoms, 39 k-points, spin-polarised, cell with vacuum): 3.8 h on 32 vCPUs (Intel Xeon).", "Together these used 216 vCPU-hours."]}}